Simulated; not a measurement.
{"formula": "CrTaO4", "space_group": "P2/c", "property": "Bader charges", "method": {"name": "r²SCAN+U (U = 1 eV on Cr), with Bader's analysis of the density", "program": "our DFT code", "known_error": "In our tests on over 100 crystals, our DFT code's and VASP's mean charges of an element differed by 0.01 e in the median, and by about 0.3 e at most, in perchlorates, where our DFT code's match a calculation with all the electrons."}, "notes": ["A Bader charge is not an oxidation state: in a salt it's usually smaller, and in an alloy it also counts how the atoms share the space.", "Our own script averages the atoms' charges, and gives any maximum of the density on a bond between two like atoms of a non-metal or metalloid to those atoms.", "The values leave out spin–orbit coupling.", "The remaining notes are on the crystal's structure and ground state.", "In our tests on oxides, the gap in r²SCAN with a U missed measured ones by 0.5 eV on average, and was about as often too wide as too narrow.", "r²SCAN+U can choose the wrong magnetic order, or give one to a crystal that really has none."], "values": {"mean_charges_e": {"Cr": 1.94, "Ta": 3.03, "O": -1.24}, "mean_basin_volumes_Å3": {"Cr": 7.7, "Ta": 9.0, "O": 11.8}}, "structure": {"cell": {"a": 4.585, "b": 5.579, "c": 5.015, "beta": 90.54}, "sites": [["Cr", "2e", 0, 0.149, 0.25], ["Ta", "2f", 0.5, 0.6739, 0.25], ["O", "4g", 0.2292, 0.1139, 0.9174], ["O", "4g", 0.2733, 0.3856, 0.4204]], "relaxed_in": "r²SCAN+U (U = 1 eV on Cr)", "starting_structure": "a calculated one from the Alexandria database"}, "ground_state": {"method": "r²SCAN+U", "program": "our DFT code", "energy_above_hull_meV_per_atom": 0, "magnetic_order": "antiferromagnetic"}, "run_times": {"this_property": ["Our DFT code, r²SCAN+U single point with Bader charges (24 atoms, 150 k-points, spin-polarised): 28 s on 16 vCPUs (AMD EPYC)."]}}